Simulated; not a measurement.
{"formula": "Ba2Co(BO3)2", "space_group": "C2/m", "property": "band gap and magnetic moments under pressure", "method": {"name": "r²SCAN+U (U = 2.3 eV on Co), from cells of slightly less and more volume with the shape and atoms relaxed, at 0 K", "program": "dft", "known_error": "In our tests of r²SCAN on nine mostly stiff crystals without moments, the gap's dE/d ln V was on average 1.0 eV from the measured one and its dE/dP 7 meV per GPa, though a soft crystal's error per GPa can be many times that, and those tests say nothing of a magnet's slopes."}, "notes": ["The remaining notes are on the crystal's structure and ground state.", "In our tests on oxides, the gap in r²SCAN with a U missed measured ones by 0.5 eV on average, and was about as often too wide as too narrow.", "r²SCAN+U can choose the wrong magnetic order, or give one to a crystal that really has none."], "caution": "Some of these results are doubtful; see the notes after them.", "structure": {"cell": {"a": 12.06, "b": 5.312, "c": 10.428, "beta": 118.09}, "sites": [["Ba", "4i", 0.0908, 0, 0.4031], ["Ba", "4i", 0.329, 0, 0.8513], ["Co", "4i", 0.3873, 0, 0.2015], ["B", "4i", 0.0914, 0, 0.9343], ["B", "4i", 0.3629, 0, 0.4255], ["O", "4i", 0.2047, 0, 0.0577], ["O", "4i", 0.3512, 0, 0.5499], ["O", "8j", 0.034, 0.2263, 0.8704], ["O", "8j", 0.1334, 0.2793, 0.644]], "relaxed_in": "r²SCAN+U (U = 2.3 eV on Co)", "starting_structure": "a calculated one from the Open Quantum Materials Database"}, "values": {"gap_slope_with_pressure_meV_per_GPa": -6.4, "gap_slope_with_log_volume_eV": 0.37, "least_direct_gap_slope_with_log_volume_eV": 0.51, "log_moment_slope_with_log_volume": 0.0, "hydrostatic_bulk_modulus_GPa": 58.3}, "ground_state": {"method": "r²SCAN+U", "program": "dft", "energy_above_hull_meV_per_atom": 0, "band_gap_eV": 3.55, "magnetic_order": "antiferromagnetic"}, "notes_on_the_results": {"notes": ["With 2% less and more volume (steps of 0.02 in ln V), and the shape and atoms relaxed, in the same magnetic order, the pressure changes by +1.28 and −1.05 GPa, which is a bulk modulus of 58.3 GPa. Each 1% of volume changes a by 0.59%, b by 0.00% and c by 0.76%, and the angles too.", "The r²SCAN+U gap changes by −10 meV when squeezed and by +4 meV when stretched, so dE/d ln V is 0.37 eV and dE/dP is −6.4 meV per GPa. The two sides differ, so that slope is rough.", "The least direct gap changes by −13 meV when squeezed and by +7 meV when stretched, so its dE/d ln V is 0.51 eV and its dE/dP is −8.7 meV per GPa. The two sides differ, so that slope is rough.", "The integral of the spin density's size, which is 0.28 μB per atom, changes by 0.00% when squeezed and by 0.00% when stretched, so d ln m/d ln V is 0.00.", "A slope of under 1 eV in the volume is within the method's error, so even its sign is unsure."]}, "run_times": {"this_property": ["r²SCAN+U relaxation in a fixed cell, 11 runs (44 atoms, 84 k-points, spin-polarised): from 1.7 min (3 steps) to 4.5 min (6 steps) on 16 vCPUs (AMD EPYC), summing to 30 min.", "r²SCAN+U single point with band energies, 3 runs (44 atoms, 84 k-points, spin-polarised): from 63 s (bands at 37 k-points) to 69 s (bands at 38 k-points) on 16 vCPUs (AMD EPYC), summing to 3.3 min.", "Together these used 8.9 vCPU-hours."]}}